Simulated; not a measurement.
{"formula": "BaMg6Ag2", "space_group": "P4/mmm", "property": "relaxed structure and formation energy", "method": {"name": "r²SCAN", "program": "dft", "known_error": "On alloys and other crystals with few anions or none in our tests, it missed measured formation enthalpies by 0.05 eV per atom and volumes by 1.5% on average. Its competing phases and elements may have used any of our builds. Put on one zero, their energies agreed within 0.13 meV per atom in nine of ten, but about one magnetic run in fifty ended in another state."}, "notes": ["A learned potential took the relaxation's first steps, and DFT finished it. No distortion of lower symmetry was looked for, except any that an order of spins or orbitals brings, so the crystal may be unstable against one.", "The hull is built from a list of measured and predicted phases of these elements, in the same method. Most of those were relaxed by a learned potential and then loosely by DFT, which in a few left the potential's cell as it was.", "In our tests the cohesive energies of 22 transition metals missed by 0.4 eV per atom on average, and a compound carries its elements' errors in proportion.", "The states at the Fermi level are averaged over about 0.1 eV.", "A label such as Mg1 counts that element's sites, in the structure's order.", "The formation energy is relative to bcc Ba, hcp Mg and fcc Ag.", "Our list of phases has no other structure of this formula, so none was compared."], "structure": {"cell": {"a": 4.616, "c": 10.511}, "sites": [["Ba", "1a", 0, 0, 0], ["Mg", "1b", 0, 0, 0.5], ["Mg", "1d", 0.5, 0.5, 0.5], ["Mg", "4i", 0, 0.5, 0.2947], ["Ag", "2h", 0.5, 0.5, 0.1379]], "relaxed_in": "r²SCAN", "before_relaxation": {"source": "a calculated one from the Alexandria database", "space_group": "P4/mmm", "cell": {"a": 4.68, "c": 10.427}, "sites": [["Ba", "1a", 0, 0, 0], ["Mg", "1b", 0, 0, 0.5], ["Mg", "1d", 0.5, 0.5, 0.5], ["Mg", "4i", 0, 0.5, 0.2931], ["Ag", "2h", 0.5, 0.5, 0.1405]]}}, "values": {"formation_energy_eV_per_atom": -0.117, "energy_above_hull_meV_per_atom": 46, "cohesive_energy_eV_per_atom": 2.12, "band_gap_eV": 0.0, "states_at_fermi_level_per_eV_per_atom": 0.46, "unenhanced_sommerfeld_coefficient_mJ_per_K2_per_mol_of_atoms": 1.09, "density_g_per_cm3": 3.7, "volume_Å3_per_atom": 24.89, "magnetic_order": "none", "dimensions_of_bonding": 3, "is_polar": false, "nearest_neighbours_Å": {"Mg–Ag": 2.84, "Mg–Mg": 3.16, "Ba–Ag": 3.57}, "neighbours": {"Ba": "8 Ag at 3.57 Å and 8 Mg at 3.86 Å", "Mg1": "12 Mg (8 at 3.16 and 4 at 3.26 Å) [cuboctahedron]", "Mg2": "12 Mg (8 at 3.16 and 4 at 3.26 Å) [cuboctahedron]", "Mg3": "2 Ag at 2.84 Å (109° apart), 8 Mg (4 at 3.16 and 4 at 3.26 Å) and 2 Ba at 3.86 Å", "Ag": "4 Mg at 2.84 Å, 1 Ag at 2.90 Å and 4 Ba at 3.57 Å"}, "lowest_mixture_of_other_formulas": [{"formula": "BaMg9Ag2", "space_group": "I4_1/amd", "share_of_atoms": 0.533, "formation_energy_eV_per_atom": -0.14, "structure_is_from": "Alexandria"}, {"formula": "BaMg4Ag2", "space_group": "P4_2/mnm", "share_of_atoms": 0.467, "formation_energy_eV_per_atom": -0.191, "structure_is_from": "Alexandria"}], "energy_above_that_mixture_meV_per_atom": 46}, "notes_on_the_results": {"notes": ["No moments survive from a start with parallel spins."]}, "run_times": {"relaxation_and_ground_state": ["The learned potential PET-MAD, first guess at the structure, which DFT may not use (9 atoms): 12 s on 4 vCPUs (AMD EPYC).", "r²SCAN single point, 4 runs (9 atoms): from 7 s (144 k-points, light settings) to 17 s (384 k-points) on 4 vCPUs (AMD EPYC), summing to 50 s.", "r²SCAN relaxation (9 atoms, 192 k-points, 8 steps): 37 s on 4 vCPUs (AMD EPYC).", "r²SCAN relaxation (9 atoms, 384 k-points, 5 steps): 14 s on 16 vCPUs (AMD EPYC).", "r²SCAN single point with band energies (9 atoms, 196 k-points, bands at 121 k-points): 9 s on 16 vCPUs (AMD EPYC).", "Together these used 13 vCPU-minutes."]}}